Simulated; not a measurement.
{"formula": "K3LiPu2O9", "space_group": "P-3m1", "property": "magnetic ground state among collinear orders", "method": {"name": "r²SCAN", "program": "dft", "known_error": "On compounds of Ce, Yb and the actinides in our tests, it told rightly whether a magnet has a net moment or is an antiferromagnet in 29 of 41, and gave moments to 30 of 43 that have no magnetic order."}, "notes": ["The moments are spins alone, and a site's is that within a sphere whose radius is about 0.4 of its atom's shortest bond.", "A label such as O2 counts that element's sites, in the structure's order.", "The values with spin–orbit coupling rest on a further run, with no atom moved and the spins started along c. All the others leave it out. A small change in an actinide's spin doesn't show that the coupling matters little.", "A partly filled 5f shell has several states in r²SCAN, and a calculation can end in one that is up to 0.1 eV per atom above the lowest, with another gap and another ranking of the magnetic orders.", "The moments on plutonium are the spins alone, without the orbital moment, which opposes the spin and is usually as large or larger. The real moments on plutonium, and their order, may be quite different, or they may vanish.", "The fillings of the 5f orbitals in these states weren't compared, so some of the difference between them may not be a coupling of the spins.", "r²SCAN puts the filled 5f levels of plutonium too high and the empty ones too low, so the real gap may be much wider than r²SCAN's, as it was by 1.5 to 2 eV in our tests of three dioxides.", "With spin–orbit coupling a gap in r²SCAN is usually too narrow, so it needn't be nearer the real one than the gap without."], "caution": "Some of these results are doubtful; see the notes after them.", "values": {"magnetic_order": "antiferromagnetic", "kind_of_order_is_decided_in_this_method": true, "net_moment_μB_per_formula_unit": 0.0, "site_moments_μB": {"Pu": [1.2, -1.2], "O2": [0.09, -0.09]}, "with_spin_orbit": {"sizes_of_spin_moments_μB": {"Pu": 1.1}}, "without_it_on_the_same_k_points": {"sizes_of_spin_moments_μB": {"Pu": 1.2}}, "list_of_orders": [{"order": "the ground state's order (spins opposed in all of the Pu–Pu pairs at 4.20 Å, all at 5.86 Å and none at 5.88 Å)", "energy_meV_per_magnetic_atom": -29}, {"order": "spins opposed in all of the Pu–Pu pairs at 4.20 Å, none at 5.86 Å and none at 5.88 Å", "energy_meV_per_magnetic_atom": -29}, {"order": "spins opposed in 2/3 of the Pu–Pu pairs at 4.20 Å, 2/3 at 5.86 Å and 2/3 at 5.88 Å", "energy_meV_per_magnetic_atom": -19.9}, {"order": "spins opposed in 2/3 of the Pu–Pu pairs at 4.20 Å, 1/3 at 5.86 Å and 2/3 at 5.88 Å", "energy_meV_per_magnetic_atom": -19.8}, {"order": "parallel spins", "energy_meV_per_magnetic_atom": 0}]}, "structure": {"cell": {"a": 5.882, "c": 7.246}, "sites": [["K", "1a", 0, 0, 0], ["K", "2d", "1/3", "2/3", 0.348], ["Li", "1b", 0, 0, 0.5], ["Pu", "2d", "1/3", "2/3", 0.8297], ["O", "3e", 0.5, 0, 0], ["O", "6i", 0.1781, 0.8219, 0.6806]], "relaxed_in": "r²SCAN", "starting_structure": "a calculated one from the Alexandria database"}, "ground_state": {"method": "r²SCAN", "program": "dft", "energy_above_hull_meV_per_atom": 44}, "notes_on_the_results": {"notes": ["By their coarse meshes of k-points, the list's energies can be several meV off.", "Spins are opposed in all of the Pu–Pu pairs at 4.20 Å and in all at 5.86 Å. The spins form alternating (001) layers, 2.5 to 4.8 Å apart. The pairs that O bridges at over 140° are Pu–O–Pu at 4.20 Å (180°), all opposed.", "This is the lowest state found from nine collinear starts. The list's distances and energies, per Pu, are from rougher runs with fewer k-points, on the structure relaxed from parallel spins. With the full k-points, and relaxed only where that promised a gain, this state lies 29 meV per Pu below parallel spins. Relaxing this order promised next to no gain, so its structure is the one to which the parallel start relaxed. The list leaves out further states, from −10.3 up."]}}